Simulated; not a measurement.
{"formula": "WPdPt2", "space_group": "P4/mmm", "property": "orbital make-up of the electronic states", "method": {"name": "r²SCAN, with Löwdin's projections of the states", "program": "our DFT code", "known_error": "In our tests on 61 crystals, our DFT code and VASP agreed within 0.05 eV on a centre and 1 point on a share nine times in ten, but another choice of orbitals often changes a share by 10 to 60% of itself, and typically moves a centre by 0.1 eV, or by 0.3 for an early metal's d and 0.7 for a metal's p."}, "notes": ["Our DFT code projects the states on free atoms' orbitals, made orthogonal by Löwdin's method, and our own script averages over energy, so counts and shares are approximate.", "A shell's centre is the mean energy of the middle 80% of its filled states, over all its element's atoms, and its marks are the means around their 10% and 90% points. Its count includes its share of the bonds, so a formally empty shell has one too.", "Energies are from the Fermi level, and states are counted down to −12 eV, or −17 for W 5d. A shell may have gaps between its marks, so its centre is a mean and needn't be a level. Weight in a distant band can pull a mark far out, and the centre too.", "Densities of states are of both spins, and are converged to about 5%, except beside narrow peaks and in dips. Those at the Fermi level are averaged over about 0.1 eV, so beside a steep edge they take in its tail.", "The rest of the states lies in shells that aren't named, such as most elements' outer s, or in no orbital, as between the atoms. Most metals' empty p shells aren't projected on, so their neighbours' counts and shares take in part of that weight.", "These states are calculated without spin–orbit coupling, which would split Pt 5d and W 5d."], "values": {"filled_shells": {"W 5d": {"electrons_per_atom": 4.8, "centre_eV": -3.54, "lower_mark_eV": -6.6, "upper_mark_eV": -0.6}, "Pd 4d": {"electrons_per_atom": 9.3, "centre_eV": -2.56, "lower_mark_eV": -5.0, "upper_mark_eV": -0.8}, "Pt 5d": {"electrons_per_atom": 8.9, "centre_eV": -4.02, "lower_mark_eV": -6.3, "upper_mark_eV": -1.4}}, "states_at_the_fermi_level_per_eV_per_atom": 0.79, "mean_states_per_eV_per_atom_in_ranges_from_the_fermi_level": {"−1.5 to 0 eV": 1.02, "−0.3 to 0 eV": 0.79, "0 to 0.3 eV": 0.7, "0 to 1.5 eV": 0.58}, "shares_at_the_fermi_level_percent": {"Pt 5d": 42, "W 5d": 27, "Pd 4d": 21, "the rest": 10}, "states_at_the_fermi_level_per_eV_per_atom_of_its_element": {"W 5d": 0.87, "Pd 4d": 0.65, "Pt 5d": 0.66}}, "structure": {"cell": {"a": 2.777, "c": 7.897}, "sites": [["W", "1a", 0, 0, 0], ["Pd", "1b", 0, 0, 0.5], ["Pt", "2h", 0.5, 0.5, 0.2391]], "relaxed_in": "r²SCAN", "starting_structure": "a calculated one from the Alexandria database"}, "ground_state": {"method": "r²SCAN", "program": "our DFT code", "energy_above_hull_meV_per_atom": 24, "magnetic_order": "none"}, "notes_on_the_results": {"notes": ["Within 1.5 eV of the Fermi level the density of states, per eV and atom and averaged over about 0.1 eV, is highest (1.44) at −0.95 eV. Within 1.5 eV of the Fermi level it is lowest (0.45) at +1.45 eV."]}, "run_times": {"this_property": ["Our DFT code, r²SCAN single point with density of states (4 atoms, 845 k-points, 5,184-point k-mesh for the density of states): 26 s on 4 vCPUs (Intel Xeon)."]}}